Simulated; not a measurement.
{"formula": "Ag6Zn5Ga", "space_group": "Cmmm", "property": "orbital make-up of the electronic states", "method": {"name": "r²SCAN, with Löwdin's projections of the states", "program": "our DFT code", "known_error": "In our tests on 61 crystals, our DFT code and VASP agreed within 0.05 eV on a centre and 1 point on a share nine times in ten, but another choice of orbitals often changes a share by 10 to 60% of itself, and typically moves a centre by 0.1 eV, or by 0.3 for an early metal's d and 0.7 for a metal's p."}, "notes": ["Our DFT code projects the states on free atoms' orbitals, made orthogonal by Löwdin's method, and our own script averages over energy, so counts and shares are approximate.", "A shell's centre is the mean energy of the middle 80% of its filled states, over all its element's atoms, and its marks are the means around their 10% and 90% points. Its count includes its share of the bonds, so a formally empty shell has one too.", "In our tests against measurement (in arXiv:1505.05245 and arXiv:2007.11150), r²SCAN put the d states of Zn and Cd 1.6 to 3.2 eV too high.", "Energies are from the Fermi level, and states are counted down to −12 eV, or −17 for Zn 3d, Ga 4s and Ga 4p. A shell may have gaps between its marks, so its centre is a mean and needn't be a level. Weight in a distant band can pull a mark far out, and the centre too.", "Densities of states are of both spins, and are converged to about 5%, except beside narrow peaks and in dips. Those at the Fermi level are averaged over about 0.1 eV, so beside a steep edge they take in its tail."], "caution": "Some of these results are doubtful; see the notes after them.", "values": {"filled_shells": {"Ag 4d": {"electrons_per_atom": 9.8, "centre_eV": -5.51, "lower_mark_eV": -7.0, "upper_mark_eV": -4.5}, "Zn 3d": {"electrons_per_atom": 10.0, "centre_eV": -7.92, "lower_mark_eV": -8.2, "upper_mark_eV": -7.0}, "Ga 4s": {"electrons_per_atom": 1.5, "centre_eV": -6.81, "lower_mark_eV": -9.5, "upper_mark_eV": -1.5}, "Ga 4p": {"electrons_per_atom": 3.1, "centre_eV": -3.53, "lower_mark_eV": -7.5, "upper_mark_eV": -0.7}}, "states_at_the_fermi_level_per_eV_per_atom": 0.23, "mean_states_per_eV_per_atom_in_ranges_from_the_fermi_level": {"−1.5 to 0 eV": 0.26, "−0.3 to 0 eV": 0.24, "0 to 0.3 eV": 0.22, "0 to 1.5 eV": 0.21}, "shares_at_the_fermi_level_percent": {"Ga 4p": 15, "Ag 4d": 8, "Ga 4s": 3, "Zn 3d": 1, "the rest": 73}, "states_at_the_fermi_level_per_eV_per_atom_of_its_element": {"Ag 4d": 0.038, "Zn 3d": 0.004, "Ga 4s": 0.085, "Ga 4p": 0.42}}, "structure": {"cell": {"a": 4.417, "b": 13.252, "c": 6.419}, "sites": [["Ag", "4k", 0, 0, 0.2473], ["Ag", "8n", 0, 0.3322, 0.2478], ["Zn", "2b", 0.5, 0, 0], ["Zn", "4i", 0, 0.1662, 0], ["Zn", "4j", 0, 0.1677, 0.5], ["Ga", "2c", 0.5, 0, 0.5]], "relaxed_in": "r²SCAN", "starting_structure": "a calculated one from the Alexandria database"}, "ground_state": {"method": "r²SCAN", "program": "our DFT code", "energy_above_hull_meV_per_atom": 34, "magnetic_order": "none"}, "notes_on_the_results": {"notes": ["Within 1.5 eV of the Fermi level the density of states, per eV and atom and averaged over about 0.1 eV, is highest (0.30) at the lower end of that range. Within 1.5 eV of the Fermi level it is lowest (0.19) at +1.05 eV.", "The rest of the states lies in shells that aren't named, such as most elements' outer s, or in no orbital, as between the atoms. At the Fermi level it is so large that the named shells are a poor description. Most metals' empty p shells aren't projected on, so their neighbours' counts and shares take in part of that weight.", "The remaining notes are on the crystal's structure and ground state.", "The crystal's relaxation moved far from the starting structure."]}, "run_times": {"this_property": ["Our DFT code, r²SCAN single point with density of states (12 atoms, 486 k-points, 2,560-point k-mesh for the density of states): 39 s on 16 vCPUs (AMD EPYC)."]}}